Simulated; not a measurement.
{"formula": "Cu4FeGe2S7", "space_group": "C2", "property": "effective masses", "method": {"name": "r²SCAN without spin–orbit coupling or phonons, as the bare bands' conductivity masses, averaged over each edge's carriers at 300 K", "program": "The DFT code and BoltzTraP2 26.3.1", "known_error": "We have no test on magnets or on bands as narrow as its electrons', whose masses depend strongly on the functional, and whose real carriers often hop as small polarons."}, "notes": ["A carrier's mass is the harmonic mean over directions.", "The distance to the next band is the least at one k-point, among the states within 0.1 eV of the edge.", "The masses are averaged over magnetic domains.", "The moments are held in their order, which a real crystal may have lost at 300 K. Another order, even of nearly the same energy, can halve or double a heavy mass.", "The remaining notes are on the crystal's structure and ground state.", "r²SCAN can choose the wrong magnetic order, or give one to a crystal that really has none."], "caution": "Some of these results are doubtful; see the notes after them.", "structure": {"cell": {"a": 11.71, "b": 5.314, "c": 8.343, "beta": 98.54}, "sites": [["Cu", "4c", 0.1424, 0, 0.4332], ["Cu", "4c", 0.2118, 0.5035, 0.1427], ["Fe", "2a", 0, 0.0108, 0], ["Ge", "4c", 0.0753, 0.5198, 0.7167], ["S", "2b", 0, 0.262, 0.5], ["S", "4c", 0.0705, 0.7559, 0.2168], ["S", "4c", 0.1444, 0.2597, 0.9228], ["S", "4c", 0.2171, 0.7514, 0.6445]], "relaxed_in": "r²SCAN", "starting_structure": "a calculated one from the Open Quantum Materials Database"}, "values": {"electron_mass_mₑ": 7.2, "electron_masses_by_direction_mₑ": {"at 2° from the normal to the bc plane": 4.2, "at 2° from c": 9.4, "along b": 13}, "electron_density_of_states_mass_mₑ": 7.0, "effective_density_of_conduction_states_at_300_K_per_cm3": 4.6e+20, "distance_to_the_next_conduction_band_of_its_spin_eV": 0.01, "hole_mass_mₑ": 1.5, "hole_masses_by_direction_mₑ": {"at 18° from the normal to the ab plane": 0.79, "along b": 1.9, "at 18° from a": 4.5}, "hole_density_of_states_mass_mₑ": 2.6, "effective_density_of_valence_states_at_300_K_per_cm3": 1.1e+20, "distance_to_the_next_valence_band_of_its_spin_eV": 0.02}, "ground_state": {"method": "r²SCAN", "program": "dft", "energy_above_hull_meV_per_atom": 0, "magnetic_order": "antiferromagnetic"}, "notes_on_the_results": {"notes": ["HSE06 puts a band edge in another valley, so the masses may differ from these.", "The gap of these bands, 0.82 eV, is well under HSE06's, 1.85, but HSE06 can overstate the gaps of such compounds, so either may be the nearer.", "The magnetic cell is twice as large as the crystal's primitive cell. That folds the bands, so the next band can be the same one, brought from another wavevector.", "The remaining notes are on the crystal's structure and ground state.", "Without a U, the gap in r²SCAN of a compound with moments on an open d shell can be several times too narrow."]}, "run_times": {"this_property": ["r²SCAN single point with band energies, 8 runs (28 atoms, 96 k-points, spin-polarised): from 5.6 min (bands at 1 k-point) to 13 min (bands at 160 k-points) on 16 vCPUs, summing to 76 min.", "BoltzTraP2, band interpolation and Boltzmann transport (28 atoms, 18 bands, 593 irreducible k-points): 9 s on 4 vCPUs (AMD EPYC).", "Together these used 20 vCPU-hours."]}}